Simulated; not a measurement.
{"material": "CuZn with Pd on 5 of 10 Cu sites and Bi on 1 of 10 Zn sites", "family": "alloyed compounds of solder joints and wire bonds", "design": {"compound": "CuZn", "pad_additive": "Pd", "pad_percent": 50, "solder_additive": "Bi", "solder_percent": 10}, "formula": "Cu5Pd5Zn9Bi", "started_from": "a measured structure of the plain compound (Wyckoff, Crystal Structures, volume 1, 1963; Crystallography Open Database 9008814)", "space_group_of_that_start": "Pm-3m", "method": "r²SCAN, at 0 K, with the cell and atoms relaxed and without spin–orbit coupling", "check_against_measurements": {"summary": "For plain compounds the change of volume passed its check against diffraction, where differences between two missed by 1.6 percentage points (root mean square, 106 crystals), or 2.1 for those of Fe and Co (19). So did an additive's effect on it in alloys without Fe or Co, missing by 0.8 in 10 series. The heat was compared with calorimetry on 52 crystals, and on 11 additions, whose effects it missed by 3.7 kJ for each mole of atoms, against a bar of 2.5, and the energy above rivals is unchecked.", "properties": {"change of volume": {"bar": "missed, with an error in an additive's effect of 1.01 percentage points in alloys with Fe or Co, the only ones that missed, against a bar of 1 and 1.7 for predicting no change", "least_change_taken_as_resolved": "2.2 percentage points"}, "heat of reaction": {"bar": "missed, with an error in a change of 11 kJ for each mole of atoms, against a bar of 8 and 27 for predicting no change", "least_change_taken_as_resolved": "11.1 kJ/mol of atoms"}}}, "warnings": "The compound is in the lowest of the ordered structures that were tried, which isn't always the one that is known, and it may form only when hot or under pressure. Most measured compounds of Cu, Ni, Fe and Co give out more heat than is calculated, so a positive heat needn't mean that one doesn't form. The rivals are the elements and a list of binary compounds, calculated in the same way, with no solid solutions or ternary compounds. Phonons aren't tested.", "volume_change_on_forming_from_the_solid_elements_percent": -5.49, "heat_of_formation_kJ_per_mole_of_atoms": -24.65, "energy_above_its_rivals_kJ_per_mole_of_atoms": 8.59, "rivals_lowest_mixture_by_shares_of_the_atoms": {"Cu": 0.05, "Bi": 0.05, "CuZn": 0.4, "PdZn": 0.5}, "largest_move_of_an_atom_on_relaxing_angstrom": 0.39, "largest_strain_of_the_cells_shape_percent": 5.8, "passes_the_test_of_stability": false, "test_of_stability": "On relaxing, no atom moves by over 0.6 Å and the cell's shape strains by at most 12%. The crystal also lies at most 5 kJ for each mole of atoms above its rivals, or, if the compound without additives already lies above its own rivals, at most 5 kJ more than that.", "volume_cubic_angstrom_per_atom": 14.108, "density_g_per_cm3": 9.694, "structure_before_relaxing": {"cell_angstrom": [[6.8199, 0.0, 0.0], [-2.7279, 6.2505, 0.0], [-1.364, -0.5953, 6.6555]], "symbols": ["Cu", "Zn", "Cu", "Zn", "Cu", "Zn", "Pd", "Zn", "Pd", "Zn", "Cu", "Zn", "Pd", "Zn", "Pd", "Bi", "Cu", "Zn", "Pd", "Zn"], "fractional_positions": [[0.0, 0.0, 0.0], [0.75, 0.2, 0.85], [-0.0, 0.2, 0.6], [0.75, 0.4, 0.45], [0.5, 0.0, 0.5], [0.25, 0.2, 0.35], [-0.0, 0.4, 0.2], [0.75, 0.6, 0.05], [0.5, 0.2, 0.1], [0.25, 0.4, 0.95], [-0.0, 0.6, 0.8], [0.75, 0.8, 0.65], [0.5, 0.4, 0.7], [0.25, 0.6, 0.55], [-0.0, 0.8, 0.4], [0.75, 0.0, 0.25], [0.5, 0.6, 0.3], [0.25, 0.8, 0.15], [0.5, 0.8, 0.9], [0.25, 0.0, 0.75]]}, "structure_after_relaxing": {"cell_angstrom": [[6.7261, -0.2701, -0.05], [-2.9403, 6.5018, 0.1655], [-1.3673, -0.3993, 6.5712]], "symbols": ["Cu", "Zn", "Cu", "Zn", "Cu", "Zn", "Pd", "Zn", "Pd", "Zn", "Cu", "Zn", "Pd", "Zn", "Pd", "Bi", "Cu", "Zn", "Pd", "Zn"], "fractional_positions": [[0.00601, 0.03987, -0.00888], [0.74437, 0.20639, 0.83901], [0.02419, 0.21797, 0.6344], [0.76217, 0.38028, 0.45977], [0.46517, 0.00723, 0.51228], [0.23266, 0.18996, 0.35754], [0.01208, 0.41765, 0.18652], [0.75609, 0.60552, 0.03667], [0.48608, 0.21132, 0.10335], [0.27021, 0.42226, 0.95474], [0.00912, 0.5853, 0.78815], [0.77402, 0.80105, 0.674], [0.50512, 0.40204, 0.69281], [0.2666, 0.59651, 0.53309], [0.00351, 0.76985, 0.41152], [0.73023, -0.02038, 0.26529], [0.5134, 0.55196, 0.31114], [0.21897, 0.81072, 0.1223], [0.48713, 0.80542, 0.86988], [0.23281, -0.00085, 0.75631]]}, "additives_sites": "One ordered arrangement, the lowest that the learned potential PET-MAD found on relaxing candidates. It also gave the starting volume.", "run_times": ["search of arrangements with the learned potential PET-MAD (20 atoms): 94 s on 16 vCPUs (AMD EPYC).", "r²SCAN relaxation of the cell, 2 runs (20 atoms): 1,964 to 4,159 s each on 16 vCPUs (Intel Xeon).", "r²SCAN bands in the DFT code (20 atoms): 259 s on 16 vCPUs (Intel Xeon)."]}